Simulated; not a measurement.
{"formula": "Rb2KIrCl6", "space_group": "P-3m1", "property": "spin–orbit splittings at the band edges", "method": {"name": "r²SCAN with spin–orbit coupling", "program": "dft", "known_error": "In our tests on 11 semiconductors with no atom heavier than tellurium, r²SCAN's split-off energies were typically 5% under the measured ones (in Carrier and Wei, arXiv:cond-mat/0403409), while its gaps are usually too narrow, and its spin splittings have had only one test against measurement (Sakano et al., arXiv:1205.3005)."}, "notes": ["The bands, and so the gap, were made self-consistent with spin–orbit coupling, with no atom moved.", "The crystal has an inversion, which with time reversal keeps every level twofold, so no band's spins are split.", "The remaining notes are on the crystal's structure and ground state.", "In our tests on compounds of Rh, Ir, Pd, Pt or Au with oxygen or a halogen, the gap in r²SCAN+rVV10 was typically 30 to 50% narrower than HSE06's, which may itself be too wide.", "With spin–orbit coupling a gap in r²SCAN+rVV10 is usually too narrow, so it needn't be nearer the real one than the gap without."], "structure": {"cell": {"a": 6.985, "c": 7.445}, "sites": [["Rb", "2d", "1/3", "2/3", 0.346], ["K", "1a", 0, 0, 0], ["Ir", "1b", 0, 0, 0.5], ["Cl", "6i", 0.1595, 0.8405, 0.6843]], "relaxed_in": "r²SCAN+rVV10", "starting_structure": "a calculated one, made by putting other elements into a structure from the Materials Project or the Crystallography Open Database and relaxing it with the learned potential PET-OMat"}, "values": {"r²SCAN_gap_without_the_coupling_eV": 2.43, "r²SCAN_gap_with_the_coupling_eV": 2.21, "valence_top_at": "L", "conduction_bottom_at": "L", "valence_spin_splitting_meV": 0, "valence_spin_splitting_coefficient_α_eV_Å": 0, "conduction_spin_splitting_meV": 0, "conduction_spin_splitting_coefficient_α_eV_Å": 0}, "ground_state": {"method": "r²SCAN+rVV10", "program": "dft", "energy_above_hull_meV_per_atom": 27, "magnetic_order": "none"}, "notes_on_the_results": {"notes": ["Without the coupling, the valence edge at L has three levels within 318 meV. With it, the second pair of levels there lies 538 meV lower than the first, and the third 758 meV lower. The closest fit to one threefold level has a split-off energy of 607 meV, with the reverse of the coupling's sign in p orbitals. That doesn't count as a value, since levels so far apart may be unrelated, and fit by chance.", "Without the coupling, the conduction edge isn't a threefold level that lies clear of the other bands, so it gets no split-off energy."]}, "run_times": {"this_property": ["r²SCAN single point, 2 runs (10 atoms): 4 s (36 k-points) and 9 s (135 k-points) on 4 vCPUs (AMD EPYC).", "r²SCAN single point with band energies, 2 runs (10 atoms, 36 k-points): 9 s (bands at 41 k-points) and 11 s (bands at 18 k-points) on 4 vCPUs.", "r²SCAN+SOC single point with band energies (10 atoms, 36 k-points, with a search for the band edges over many further k-points): 16 s on 16 vCPUs (Intel Xeon).", "Together these used 6.5 vCPU-minutes."]}}